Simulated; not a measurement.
{"formula": "Ba4MgIr3O12", "space_group": "R-3m", "property": "Mössbauer parameters", "of": {"nucleus": "193Ir"}, "method": {"name": "r²SCAN", "program": "dft", "known_error": "These runs use the DFT code's usual PAW data, as the ground state did."}, "notes": ["The hyperfine field rests on the calculated magnetic order, leaves out its orbital and dipolar parts, which can be as large, and isn't given as a value. It has hardly been tested at this nucleus, and may be several times off.", "Spin–orbit coupling is left out, which can move the gradients at and beside Ir. In our tests it moved some heavy elements' by next to nothing, and Bi's in Bi₂Se₃ by over half.", "The gradients are those of the magnetic state, whose order, uneven filling of the orbitals or slight distortion can give a site a gradient or an asymmetry that the structure's symmetry forbids.", "The gradient at Ir depends on how its open d shell is filled, which spin–orbit coupling, left out here, can change. In our tests on four salts of Fe with nearly degenerate d orbitals, the splittings were mostly 1.6 to 3 times too large.", "The remaining notes are on the crystal's structure and ground state.", "Without a U, r²SCAN can turn an insulating oxide or halide with moments into a metal.", "The magnetic orders were compared without spin–orbit coupling, which is strong on Ir, and can change which is lowest.", "r²SCAN can give a metal moments that are too large, or that the real one lacks, and can choose the wrong order."], "caution": "The crystal's structure or ground state is in some doubt; see the notes after the results.", "structure": {"cell": {"a": 5.772, "c": 28.816}, "sites": [["Ba", "6c", 0, 0, 0.1242], ["Ba", "6c", 0, 0, 0.2905], ["Mg", "3a", 0, 0, 0], ["Ir", "3b", 0, 0, 0.5], ["Ir", "6c", 0, 0, 0.4111], ["O", "18h", 0.1569, 0.8431, 0.4559], ["O", "18h", 0.1617, 0.8383, 0.6257]], "relaxed_in": "r²SCAN", "starting_structure": "a guess, made by putting other elements into another crystal's structure, and relaxing or resizing it with learned potentials"}, "values": {"sites": {"Ir1": {"isomer_shift_mm_per_s": -0.78, "quadrupole_splitting_mm_per_s": 3.64, "Vzz_1e21_V_per_m2": 23.6, "asymmetry": 0, "Vzz_axis": "along c", "contact_hyperfine_field_T": null}, "Ir2": {"isomer_shift_mm_per_s": -0.08, "quadrupole_splitting_mm_per_s": 0.8, "Vzz_1e21_V_per_m2": 5.2, "asymmetry": 0, "Vzz_axis": "along c", "contact_hyperfine_field_T": null}}, "mean_isomer_shift_mm_per_s": -0.31}, "ground_state": {"method": "r²SCAN", "program": "dft", "energy_above_hull_meV_per_atom": 0, "magnetic_order": "antiferromagnetic"}, "notes_on_the_results": {"notes": ["The parameters are for atoms at rest. Velocities are for the γ ray of 73 keV. The splitting has the sign of eQVzz, for the ground level's tabulated quadrupole moment Q of +751 mb (Stone, IAEA, INDC(NDS)-0833, 2021). A site's number counts its element's sites in the structure's order.", "At Ir1 the calculation gives a contact hyperfine field of zero.", "At Ir2 the calculation gives a contact hyperfine field of size 44.9 T.", "By Löwdin's projections in the DFT code, Ir1's d orbitals hold 7.10 electrons, and dxy + dx²−y² − (dxz + dyz)/2 − dz² is +0.42, with z along the axis of Vzz; Ir2's d orbitals hold 6.84 electrons, and dxy + dx²−y² − (dxz + dyz)/2 − dz² is +0.07, with z along the axis of Vzz. These counts move charge from anions to cations, so they compare only between sites with like neighbours, and to about 0.03 electron. A positive imbalance makes Vzz more positive, but uneven p orbitals, which aren't counted, often outweigh it.", "The isomer shift is against Ir metal, from the density at the nucleus by a straight line that is fitted to the measured shifts of 7 sites. So few sites make the known error itself unsure, and five of them are complex ions, which we calculated in salts of our own choice.", "The remaining notes are on the crystal's structure and ground state.", "The Ir ions lie on a symmetry axis and, by a rough count from the net moment, may have their d level partly filled. Uniform strains that split it led to no clearly lower state, but no run started from a Jahn–Teller distortion that alternates from ion to ion. So r²SCAN could have missed a gap that needs such a distortion, or an order of the orbitals or charges."]}, "run_times": {"this_property": ["r²SCAN single point with electric field gradients (20 atoms, 864 k-points, spin-polarised): 3.5 min on 16 vCPUs (Intel Xeon).", "r²SCAN single point with electric field gradients on a coarser k-mesh as a check (20 atoms, 392 k-points, spin-polarised): 2.0 min on 4 vCPUs (Intel Xeon).", "r²SCAN single point (20 atoms, 392 k-points, spin-polarised): 71 s on 16 vCPUs (AMD EPYC).", "Together these used 83 vCPU-minutes."]}}